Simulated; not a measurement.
{"formula": "Zr2MnZn", "space_group": "P4/mmm", "property": "electric field gradients and quadrupole couplings", "method": {"name": "r²SCAN", "program": "dft", "known_error": "In our tests on 74 crystals, none a known magnet or with a U, 83 quadrupole couplings lay typically 10% from the measured ones, but small ones can be far off, and in four salts with nearly degenerate d orbitals Fe's Mössbauer splittings were mostly 1.6 to 3 times too large."}, "notes": ["The gradients are for atoms at rest. Vzz is the tensor's principal value of largest size. A coupling is the size of eQVzz/h, for the isotope's tabulated quadrupole moment Q (Stone, IAEA, INDC(NDS)-0833, 2021).", "The gradients are those of the magnetic state, whose order, uneven filling of the orbitals or slight distortion can give a site a gradient or an asymmetry that the structure's symmetry forbids. Where it makes a site's atoms differ, the largest is given. An NQR line leaves out the hyperfine field of that order, which would split it.", "The remaining notes are on the crystal's structure and ground state.", "r²SCAN can give a metal moments that are too large, or that the real one lacks, and can choose the wrong order."], "caution": "Some of these results are doubtful; see the notes after them.", "values": {"sites": {"Zr": {"Vzz_1e21_V_per_m2": 2.67, "asymmetry": 0.84, "isotope": "91Zr", "quadrupole_coupling_size_MHz": 11.4, "highest_NQR_line_MHz": 3.08}, "Mn": {"Vzz_1e21_V_per_m2": 1.82, "asymmetry": 0.0, "Vzz_axis": "along c", "isotope": "55Mn", "quadrupole_coupling_size_MHz": 14.5, "highest_NQR_line_MHz": 4.35}, "Zn": {"Vzz_1e21_V_per_m2": -0.04, "asymmetry": 0.0, "isotope": "67Zn", "quadrupole_coupling_size_MHz": 0.129, "highest_NQR_line_MHz": 0.039}}}, "structure": {"cell": {"a": 4.797, "c": 3.248}, "sites": [["Zr", "2e", 0, 0.5, 0.5], ["Mn", "1a", 0, 0, 0], ["Zn", "1c", 0.5, 0.5, 0]], "relaxed_in": "r²SCAN", "starting_structure": "a calculated one from the Alexandria database"}, "ground_state": {"method": "r²SCAN", "program": "dft", "energy_above_hull_meV_per_atom": 94, "magnetic_order": "ferromagnetic"}, "notes_on_the_results": {"notes": ["By Löwdin's projections, Mn's d orbitals hold 5.63 electrons, and dxy + dx²−y² − (dxz + dyz)/2 − dz² is +0.12, with z along the axis of Vzz. These counts move charge from anions to cations, so they compare only between sites with like neighbours, and to about 0.03 electron. A positive imbalance makes Vzz more positive, but uneven p orbitals, which aren't counted, often outweigh it.", "At Zr and Zn, a coarser mesh of k-points may change the gradient by up to a quarter, or by 0.04 × 10²¹ V/m² where it is small.", "Where the asymmetry is near 1, Vzz's sign and axis say little."]}, "run_times": {"this_property": ["r²SCAN single point with electric field gradients, 2 runs (4 atoms, spin-polarised): 43 s (5,184 k-points) and 83 s (13,294 k-points) on 16 vCPUs (Intel Xeon).", "r²SCAN single point (4 atoms, 2,816 k-points, spin-polarised): 2.1 min on 4 vCPUs (Intel Xeon).", "Together these used 42 vCPU-minutes."]}}